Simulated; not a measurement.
{"formula": "C15H11F3N2O2Pd", "space_group": "Cc", "property": "Bader charges", "method": {"name": "r²SCAN+rVV10, with Bader's analysis of the density", "program": "our DFT code", "known_error": "In our tests on over 100 crystals, our DFT code's and VASP's mean charges of an element differed by 0.01 e in the median, and by about 0.3 e at most, in perchlorates, where our DFT code's match a calculation with all the electrons."}, "notes": ["Sites are numbered by element in the order of the structure's list, and are given only where an element's atoms differ by 0.05 e or more.", "A Bader charge is not an oxidation state: in a salt it's usually smaller, and in an alloy it also counts how the atoms share the space.", "Our own script averages the atoms' charges, and gives any maximum of the density on a bond between two like atoms of a non-metal or metalloid to those atoms.", "The remaining notes are on the crystal's structure and ground state.", "In a crystal of molecules, the gap in r²SCAN+rVV10 was typically 35 to 45% narrower than by G₀W₀ in our tests."], "caution": "The crystal's structure or ground state is in some doubt; see the notes after the results.", "structure": {"cell": {"a": 22.145, "b": 4.59, "c": 14.1, "beta": 99.25}, "sites": [["N", "4a", -0.0009, 0.1176, -0.0028], ["N", "4a", 0.0815, 0.3384, 0.3375], ["H", "4a", 0.023, 0.3969, 0.6673], ["H", "4a", 0.0771, 0.0951, 0.561], ["H", "4a", 0.1382, 0.1423, 0.715], ["H", "4a", 0.1754, 0.1556, 0.8364], ["H", "4a", 0.1958, 0.1185, 0.2564], ["H", "4a", 0.284, 0.1917, 0.8019], ["H", "4a", 0.3172, 0.1809, 0.4267], ["H", "4a", 0.3554, 0.5128, 0.037], ["H", "4a", 0.3601, 0.4403, 0.7216], ["H", "4a", 0.4095, 0.1625, 0.1559], ["H", "4a", 0.4698, 0.3248, 0.7631], ["Pd", "4a", 0.0412, 0.3841, 0.916], ["C", "4a", 0.0283, 0.075, 0.5594], ["C", "4a", 0.1146, 0.1822, 0.308], ["C", "4a", 0.1585, 0.011, 0.7764], ["C", "4a", 0.1589, 0.3361, 0.0528], ["C", "4a", 0.228, 0.2562, 0.0681], ["C", "4a", 0.3319, 0.135, 0.8206], ["C", "4a", 0.3507, 0.073, 0.3906], ["C", "4a", 0.375, 0.2751, 0.775], ["C", "4a", 0.4044, 0.4863, 0.0448], ["C", "4a", 0.4128, 0.1407, 0.4146], ["C", "4a", 0.4347, 0.2907, 0.1108], ["C", "4a", 0.4373, 0.3515, 0.4874], ["C", "4a", 0.4371, 0.2091, 0.7986], ["C", "4a", 0.4566, -0.0001, 0.3681], ["C", "4a", 0.4976, 0.2576, 0.1183], ["O", "4a", 0.1322, 0.243, 0.9724], ["O", "4a", 0.1386, 0.4691, 0.1163], ["F", "4a", 0.2363, -0.0347, 0.0725], ["F", "4a", 0.2545, 0.3542, 0.9943], ["F", "4a", 0.2594, 0.369, 0.149]], "relaxed_in": "r²SCAN+rVV10", "starting_structure": "a measured one from the Crystallography Open Database"}, "values": {"mean_charges_e": {"N": -1.31, "H": 0.09, "Pd": 0.73, "C": 0.36, "O": -1.24, "F": -0.68}, "charges_of_unlike_sites_e": {"N1": -1.27, "N2": -1.36, "H1": 0.09, "H2": 0.12, "H3": 0.14, "H4": 0.13, "H5": 0.1, "H6": 0.04, "H7": 0.05, "H8": 0.08, "H9": 0.05, "H10": 0.09, "H11": 0.05, "C1": 0.52, "C2": 1.0, "C3": 0.06, "C4": 1.85, "C5": 1.84, "C6": -0.02, "C7": -0.04, "C8": -0.05, "C9": -0.01, "C10": 0.0, "C11": -0.03, "C12": 0.48, "C13": -0.04, "C14": -0.11, "C15": -0.01}, "mean_basin_volumes_Å3": {"N": 14.9, "H": 6.3, "Pd": 19.2, "C": 9.6, "O": 16.4, "F": 15.8}}, "ground_state": {"method": "r²SCAN+rVV10", "program": "our DFT code", "energy_above_hull_meV_per_atom": 303, "magnetic_order": "none"}, "notes_on_the_results": {"notes": ["The basins leave out 3% of the cell, where the density is under 0.001 electrons per bohr³.", "The remaining notes are on the crystal's structure and ground state.", "The crystal's relaxation moved far from the starting structure.", "Its volume ends 7% smaller than in the measured structure from which it began. The calculation leaves out thermal and zero-point expansion."]}, "run_times": {"this_property": ["Our DFT code, r²SCAN+rVV10 single point with Bader charges (68 atoms, 60 k-points): 75 s on 16 vCPUs (Intel Xeon)."]}}